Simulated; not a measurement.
{"formula": "Sr2NiWO6", "space_group": "I4/m", "property": "altermagnetism and spin splitting", "method": {"name": "r²SCAN+U (U = 2.4 eV on Ni and 3 eV on W)", "program": "dft", "known_error": "Its classing of a given order agreed with a second analysis for all 137 antiferromagnets in our tests, so it is as sure as the calculated order and structure."}, "notes": ["In the calculated order, spins are opposed in half of the Ni–Ni pairs at 5.55 Å and in half at 5.59 Å. The real crystal's pattern can be another.", "The values leave out spin–orbit coupling.", "The remaining notes are on the crystal's structure and ground state.", "In our tests on oxides of divalent Mn or Ni, the gap in r²SCAN with a U was mostly too narrow, by up to 1.8 eV.", "r²SCAN+U can choose the wrong magnetic order, or give one to a crystal that really has none."], "structure": {"cell": {"a": 5.555, "c": 7.968}, "sites": [["Sr", "4d", 0, 0.5, 0.25], ["Ni", "2a", 0, 0, 0], ["W", "2b", 0, 0, 0.5], ["O", "4e", 0, 0, 0.2591], ["O", "8h", 0.222, 0.2962, 0]], "relaxed_in": "r²SCAN+U (U = 2.4 eV on Ni and 3 eV on W)", "starting_structure": "a measured one from the Crystallography Open Database"}, "values": {"is_altermagnet": false, "largest_spin_moment_within_a_sphere_μB": 1.71}, "measured": ["Measured: ordered moment 1.9 μB (tetragonal B-site ordered double perovskite, for Ni, 1.5 K, neutron powder diffraction)."], "ground_state": {"method": "r²SCAN+U", "program": "dft", "energy_above_hull_meV_per_atom": 0, "magnetic_order": "antiferromagnetic"}, "notes_on_the_results": {"notes": ["It isn't an altermagnet, since a translation takes one spin's atoms to the other's, which makes the two spins' bands the same at every k-point. None of the orders that were searched is one."]}}